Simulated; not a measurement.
{"series": "Co adatoms on Al(111), under strain", "what_changes": "the biaxial strain", "about": "These values are gathered from the members' own records, and the series may have further members that aren't given here. A pair of members is compared in the methods that have both. The methods disagree on it if two put it in opposite orders, each by more than any stated margin, and it's otherwise too close to tell if one is within that margin. Signs are counted likewise. A percentage is null where the mean size is within the margin. Agreement between methods doesn't show that they're right.", "quantities": [{"quantity": "barrier for hopping, in the easiest direction, in eV", "methods_and_checks": [{"for": ["3% of biaxial compression", "1.5% of biaxial compression", "1.5% of biaxial tension", "3% of biaxial tension"], "about": "Plane-wave PAW in the DFT code. Sites and paths were searched on a learned potential that was corrected to each member's first method, and were converged in every semilocal one, while any hybrid's values are single points. A barrier for hopping is the highest saddle on the lowest route that was found from the adatom's lowest site to a copy of it, less that site's energy. On flat faces, mostly of metals, r²SCAN+rVV10's barriers have a median error of 26% against 87 measurements, which misses our mark of 20%. No strained, capped, alloyed or partly covered metal was among them."}, {"for": ["no strain"], "about": "Plane-wave PAW in the DFT code. Sites and paths were searched on a learned potential that was corrected to each member's first method, and were converged in every semilocal one, while any hybrid's values are single points. A barrier for hopping is the highest saddle on the lowest route that was found from the adatom's lowest site to a copy of it, less that site's energy. On flat faces, mostly of metals, r²SCAN+rVV10's barriers have a median error of 26% against 87 measurements, which misses our mark of 20%."}], "members": [{"member": "3% of biaxial compression", "note": "Its own record lists a doubt, and the adatom is only metastable on the surface. A rearranged structure has an adsorption energy of -4.76 eV in r²SCAN+rVV10.", "r²SCAN+rVV10": 0.124, "PBEsol": 0.206, "RPBE": 0.16}, {"member": "1.5% of biaxial compression", "note": "Its own record lists a doubt, and the adatom is only metastable on the surface. A rearranged structure has an adsorption energy of -4.68 eV in r²SCAN+rVV10.", "r²SCAN+rVV10": 0.128, "PBEsol": 0.056, "RPBE": 0.053}, {"member": "no strain", "note": "Its own record lists a doubt, and the adatom is only metastable on the surface. A rearranged structure has an adsorption energy of -4.75 eV in r²SCAN+rVV10.", "r²SCAN+rVV10": 0.118, "PBEsol": 0.208, "RPBE": 0.163}, {"member": "1.5% of biaxial tension", "note": "Its own record lists a doubt, and the adatom is only metastable on the surface. A rearranged structure has an adsorption energy of -4.87 eV in r²SCAN+rVV10.", "r²SCAN+rVV10": 0.152, "PBEsol": 0.484, "RPBE": 0.329}, {"member": "3% of biaxial tension", "note": "Its own record lists a doubt, and the adatom is only metastable on the surface. A rearranged structure has an adsorption energy of -5.00 eV in r²SCAN+rVV10.", "r²SCAN+rVV10": 0.311, "PBEsol": 0.615, "RPBE": 0.499}], "agreement": {"margin": 0.02, "all methods": {"on_each_member's_sign": {"agree": 5, "disagree": 0}, "on_each_pair's_order": {"agree": 7, "disagree": 0, "too_close_to_tell": 3}}, "PBEsol against r²SCAN+rVV10": {"on_each_member's_sign": {"agree": 5, "disagree": 0}, "on_each_pair's_order": {"agree": 7, "disagree": 0, "too_close_to_tell": 3}, "mean_difference": 0.147, "mean_absolute_difference_as_percent_of_the_mean_size": 105.6, "mean_absolute_difference_in_changes_between_members_as_percent_of_their_mean_size": 248.8}, "RPBE against r²SCAN+rVV10": {"on_each_member's_sign": {"agree": 5, "disagree": 0}, "on_each_pair's_order": {"agree": 7, "disagree": 0, "too_close_to_tell": 3}, "mean_difference": 0.0742, "mean_absolute_difference_as_percent_of_the_mean_size": 62.5, "mean_absolute_difference_in_changes_between_members_as_percent_of_their_mean_size": 161.1}}}, {"quantity": "adsorption energy, in eV", "methods_and_checks": ["Plane-wave PAW in the DFT code. Sites and paths were searched on a learned potential that was corrected to each member's first method, and were converged in every semilocal one, while any hybrid's values are single points. An adsorption energy is from the clean slab and the free atom, and is negative where the atom binds. Against 26 measured adsorption energies of metal atoms, nearly all on metals, r²SCAN+rVV10's median error is 26% (0.53 eV; always guessing the measured median gives 15%), and it binds too strongly in 21. That misses our mark of 10%."], "members": [{"member": "3% of biaxial compression", "note": "Its own record lists a doubt, and the adatom is only metastable on the surface. A rearranged structure has an adsorption energy of -4.76 eV in r²SCAN+rVV10.", "r²SCAN+rVV10": -3.001, "PBEsol": -4.197, "RPBE": -3.016}, {"member": "1.5% of biaxial compression", "note": "Its own record lists a doubt, and the adatom is only metastable on the surface. A rearranged structure has an adsorption energy of -4.68 eV in r²SCAN+rVV10.", "r²SCAN+rVV10": -3.148, "PBEsol": -4.114, "RPBE": -2.983}, {"member": "no strain", "note": "Its own record lists a doubt, and the adatom is only metastable on the surface. A rearranged structure has an adsorption energy of -4.75 eV in r²SCAN+rVV10.", "r²SCAN+rVV10": -3.165, "PBEsol": -4.297, "RPBE": -3.125}, {"member": "1.5% of biaxial tension", "note": "Its own record lists a doubt, and the adatom is only metastable on the surface. A rearranged structure has an adsorption energy of -4.87 eV in r²SCAN+rVV10.", "r²SCAN+rVV10": -3.23, "PBEsol": -4.636, "RPBE": -3.373}, {"member": "3% of biaxial tension", "note": "Its own record lists a doubt, and the adatom is only metastable on the surface. A rearranged structure has an adsorption energy of -5.00 eV in r²SCAN+rVV10.", "r²SCAN+rVV10": -3.436, "PBEsol": -4.871, "RPBE": -3.619}], "agreement": {"margin": 0.02, "all methods": {"on_each_member's_sign": {"agree": 5, "disagree": 0}, "on_each_pair's_order": {"agree": 8, "disagree": 1, "too_close_to_tell": 1}}, "PBEsol against r²SCAN+rVV10": {"on_each_member's_sign": {"agree": 5, "disagree": 0}, "on_each_pair's_order": {"agree": 8, "disagree": 1, "too_close_to_tell": 1}, "mean_difference": -1.23, "mean_absolute_difference_as_percent_of_the_mean_size": 38.4, "mean_absolute_difference_in_changes_between_members_as_percent_of_their_mean_size": 127.3}, "RPBE against r²SCAN+rVV10": {"on_each_member's_sign": {"agree": 5, "disagree": 0}, "on_each_pair's_order": {"agree": 8, "disagree": 1, "too_close_to_tell": 1}, "mean_difference": -0.0272, "mean_absolute_difference_as_percent_of_the_mean_size": 3.4, "mean_absolute_difference_in_changes_between_members_as_percent_of_their_mean_size": 92.3}}}, {"quantity": "barrier for exchange with a surface atom, in eV", "methods_and_checks": [{"for": ["no strain"], "about": "Plane-wave PAW in the DFT code. Sites and paths were searched on a learned potential that was corrected to each member's first method, and were converged in every semilocal one, while any hybrid's values are single points. In an exchange the adatom takes a surface atom's place, and that atom becomes the adatom. On flat faces, mostly of metals, r²SCAN+rVV10's barriers have a median error of 26% against 87 measurements, which misses our mark of 20%."}, {"for": ["1.5% of biaxial tension", "3% of biaxial tension"], "about": "Plane-wave PAW in the DFT code. Sites and paths were searched on a learned potential that was corrected to each member's first method, and were converged in every semilocal one, while any hybrid's values are single points. In an exchange the adatom takes a surface atom's place, and that atom becomes the adatom. On flat faces, mostly of metals, r²SCAN+rVV10's barriers have a median error of 26% against 87 measurements, which misses our mark of 20%. No strained, capped, alloyed or partly covered metal was among them."}], "members": [{"member": "no strain", "note": "Its own record lists a doubt, and the adatom is only metastable on the surface. A rearranged structure has an adsorption energy of -4.75 eV in r²SCAN+rVV10.", "RPBE": 0.131}, {"member": "1.5% of biaxial tension", "note": "Its own record lists a doubt, and the adatom is only metastable on the surface. A rearranged structure has an adsorption energy of -4.87 eV in r²SCAN+rVV10.", "RPBE": 0.004}, {"member": "3% of biaxial tension", "note": "Its own record lists a doubt, and the adatom is only metastable on the surface. A rearranged structure has an adsorption energy of -5.00 eV in r²SCAN+rVV10.", "PBEsol": 0.0, "RPBE": 0.0}]}]}